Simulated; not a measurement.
{"formula": "Sc4TiCu5", "space_group": "P4/mmm", "property": "electric field gradients and quadrupole couplings", "method": {"name": "r²SCAN", "program": "dft", "known_error": "In our tests on 74 crystals, none a known magnet or with a U, 83 quadrupole couplings lay typically 10% from the measured ones, but small ones can be far off, and in four salts with nearly degenerate d orbitals Fe's Mössbauer splittings were mostly 1.6 to 3 times too large."}, "notes": ["The gradients are those of the magnetic state, whose order, uneven filling of the orbitals or slight distortion can give a site a gradient or an asymmetry that the structure's symmetry forbids. An NQR line leaves out the hyperfine field of that order, which would split it.", "The remaining notes are on the crystal's structure and ground state.", "r²SCAN can give a metal moments that are too large, or that the real one lacks, and can choose the wrong order."], "caution": "Some of these results are doubtful; see the notes after them.", "structure": {"cell": {"a": 3.204, "c": 15.989}, "sites": [["Sc", "2g", 0, 0, 0.1928], ["Sc", "2g", 0, 0, 0.3977], ["Ti", "1a", 0, 0, 0], ["Cu", "1d", 0.5, 0.5, 0.5], ["Cu", "2h", 0.5, 0.5, 0.0881], ["Cu", "2h", 0.5, 0.5, 0.2959]], "relaxed_in": "r²SCAN", "starting_structure": "a calculated one from the Alexandria database"}, "values": {"sites": null}, "ground_state": {"method": "r²SCAN", "program": "dft", "energy_above_hull_meV_per_atom": 24, "magnetic_order": "ferromagnetic", "kind_of_order_is_decided_in_this_method": false}, "notes_on_the_results": {"notes": ["The gradients are for atoms at rest. Vzz is the tensor's principal value of largest size, in 10²¹ V/m², and η its asymmetry. C_Q is the size of eQVzz/h, for ⁶³Cu, which has spin 3/2 and Q = −220 mb (Stone, IAEA, INDC(NDS)-0833, 2021). A site's number counts its element's sites in the structure's order. None is given as a value, since a gradient at Cu didn't settle.", "At Cu1, Vzz = −0.165 along c and η = 0, so ⁶³Cu has C_Q = 0.880 MHz and its NQR line at 0.440 MHz. A coarser mesh of k-points changes it by 17%.", "At Cu2, Vzz = −0.31 along c (towards a neighbouring Cu) and η = 0, so ⁶³Cu has C_Q = 1.66 MHz and its NQR line at 0.828 MHz. A coarser mesh of k-points changes it by 19%.", "The gradient at Cu3 didn't settle, since its Vzz of about 0.00 changes by 0.04 on a coarser mesh of k-points.", "By Löwdin's projections, Cu1's d orbitals hold 9.68 electrons, and dxy + dx²−y² − (dxz + dyz)/2 − dz² is 0.00, with z along the axis of Vzz; Cu2's d orbitals hold 9.67 electrons, and dxy + dx²−y² − (dxz + dyz)/2 − dz² is 0.00, with z along the axis of Vzz. These counts move charge from anions to cations, so they compare only between sites with like neighbours, and to about 0.03 electron. A positive imbalance makes Vzz more positive, but uneven p orbitals, which aren't counted, often outweigh it.", "Vzz at other sites: Sc1 −0.92, Sc2 −0.16, Ti +1.58.", "At another element's site that isn't called unsure, a coarser mesh of k-points may change the gradient by up to a quarter, or by 0.04 × 10²¹ V/m² where it is small.", "The remaining notes are on the crystal's structure and ground state.", "The magnetic order is undecided, since the lowest states are too close to rank with confidence."]}, "run_times": {"this_property": ["r²SCAN single point with electric field gradients, 2 runs (10 atoms, spin-polarised): 43 s (1,176 k-points) and 73 s (2,400 k-points) on 16 vCPUs (AMD EPYC).", "r²SCAN single point (10 atoms, 512 k-points, spin-polarised): 1.7 min on 4 vCPUs (AMD EPYC).", "Together these used 38 vCPU-minutes."]}}